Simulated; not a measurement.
{"formula": "LiH2AsO4", "space_group": "Pna2_1", "property": "surface energy and band edges", "of": {"face": "(1 1 0)", "termination": "O, with O at 0.11 Å and HO at 0.25 Å beneath it as cut"}, "method": {"name": "r²SCAN on a slab", "program": "dft"}, "notes": ["The cut breaks 5.5 Li–O (1.95 Å) and 2.7 H–O (1.02 Å) bonds per nm², for the two new faces together.", "The slab is bare and stoichiometric. A learned potential (PET-OMat) chose its cut and starting positions, from which r²SCAN relaxed it, with its middle held.", "The remaining notes are on the crystal's structure and ground state.", "The gap in r²SCAN is typically 20 to 30% too narrow, by our tests."], "caution": "Some of these results are doubtful; see the notes after them.", "structure": {"cell": {"a": 6.401, "b": 7.711, "c": 7.308}, "sites": [["Li", "4a", 0.0182, 0.2148, 0], ["H", "4a", 0.016, 0.8786, 0.0574], ["H", "4a", 0.0168, 0.3633, 0.3276], ["As", "4a", 0.1976, 0.5799, 0.1739], ["O", "4a", 0.0596, 0.0114, 0.5971], ["O", "4a", 0.0785, 0.3808, 0.2001], ["O", "4a", 0.0778, 0.691, 0.0097], ["O", "4a", 0.2191, 0.6864, 0.3694]], "relaxed_in": "r²SCAN", "starting_structure": "a measured one from the Crystallography Open Database", "slab": {"atoms": 96, "thickness_A": 14.8, "surface_cell": {"a": 7.31, "b": 10.02, "gamma": 90.0}}}, "values": {"surface_energy_J_per_m2": null, "ionisation_energy_eV": null, "electron_affinity_eV": null}, "ground_state": {"method": "r²SCAN", "program": "dft", "energy_above_hull_meV_per_atom": 5, "magnetic_order": "none"}, "notes_on_the_results": {"notes": ["More than 3.5 Å below the face, neighbouring atoms move 0.6 Å against each other as the slab relaxes, so it may no longer be a piece of this crystal. So its figures are unreliable, and none is given as a value."], "on_the_method": {"known_error": "None applies, since it gives no value."}}, "run_times": {"this_property": ["The learned potential PET-OMat, first guess at the structure, which DFT may not use (32 atoms): 16 s on 4 vCPUs (Intel Xeon).", "The learned potential PET-OMat, screening and relaxations of candidate slabs, 4 runs: from 3.9 min (at most 128 atoms, 1 face) to 19 min (at most 128 atoms, 12 faces) on 16 vCPUs, summing to 39 min.", "r²SCAN relaxation in a fixed cell, 2 runs (96 atoms, 6 k-points, cell with vacuum): 52 s (8 steps) and 1.7 min (13 steps) on 16 vCPUs (AMD EPYC).", "r²SCAN single point, 2 runs (96 atoms, 6 k-points, cell with vacuum): 21 to 27 s each on 16 vCPUs (AMD EPYC).", "r²SCAN single point, 2 runs (32 atoms): 14 s (30 k-points) and 30 s (36 k-points) on 4 vCPUs.", "r²SCAN relaxation in a fixed cell, 4 runs (cell with vacuum): from 39 s (64 atoms, 9 k-points, 9 steps) to 2.6 min (192 atoms, 6 k-points, 8 steps) on 16 vCPUs (AMD EPYC), summing to 5.4 min.", "r²SCAN single point, 7 runs: from 12 s (64 atoms, 4 k-points, cell with vacuum) to 1.8 min (192 atoms, 8 k-points, cell with vacuum) on 16 vCPUs (AMD EPYC), summing to 4.2 min.", "r²SCAN single point with band energies, 2 runs (cell with vacuum): 77 s (96 atoms, 9 k-points, bands at 20 k-points) and 4.2 min (192 atoms, 8 k-points, bands at 17 k-points) on 16 vCPUs (AMD EPYC).", "r²SCAN single point with band energies, 2 runs (32 atoms, bands at 1 k-point): 15 s (3×3×3 k-mesh) and 15 s (24 k-points) on 4 vCPUs (AMD EPYC).", "HSE06 single point, 3 runs: from 20 s (32 atoms, 3×3×3 k-mesh) to 89 s (128 atoms, 2 k-points, cell with vacuum) on 16 vCPUs (AMD EPYC), summing to 2.6 min.", "Together these used 16 vCPU-hours.", "These runs were for 4 cuts of its faces together."]}}